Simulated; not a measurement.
{"formula": "Zr3CrCo8", "space_group": "R3m", "property": "magnetic ground state among collinear orders", "method": {"name": "r²SCAN", "program": "dft", "known_error": "On metals of V to Ni other than oxides and halides in our tests, it told rightly whether a magnet has a net moment or is an antiferromagnet in 82 of 96, made strong magnets' net moments 14% too large on average, and gave moments to 13 of 22 that have no magnetic order. Its competing phases and elements may have used any of our builds. Put on one zero, their energies agreed within 0.13 meV per atom in nine of ten, but about one magnetic run in fifty ended in another state."}, "notes": ["The moments are spins alone, and a site's is that within a sphere whose radius is about 0.4 of its atom's shortest bond.", "A label such as Zr1 counts that element's sites, in the structure's order.", "Moments that are too large can reverse the polarisation's sign, as they do in iron.", "r²SCAN puts the magnetic metals Cr, Fe and Co too low in energy beside many of their compounds, so one that has been made can seem unstable, most of all where that element is among its competing phases.", "In our tests r²SCAN made most magnetic metals' net moments too large, a few by over half. A weak moment can be several times too large, and even a large one may not be real."], "caution": "Some of these results are doubtful; see the notes after them.", "values": {"magnetic_order": "ferromagnetic", "kind_of_order_is_decided_in_this_method": true, "net_moment_μB_per_formula_unit": 13.39, "magnetisation_T": 0.96, "site_moments_μB": {"Zr1": -0.28, "Zr2": -0.42, "Zr3": -0.32, "Cr": 3.31, "Co1": 1.74, "Co2": 1.47, "Co3": 1.55, "Co4": 1.56}, "spin_polarisation_at_fermi_level_percent": -49, "list_of_orders": [{"order": "parallel spins", "energy_meV_per_magnetic_atom": 0}, {"order": "spins opposed in none of the Co1–Co4 pairs at 2.43 Å, all of the Co2–Co3 pairs at 2.43 Å, none of the Co1–Co3 pairs at 2.44 Å and none of the Co2–Co4 pairs at 2.45 Å", "energy_meV_per_magnetic_atom": 22}, {"order": "spins opposed in none of the Co1–Co4 pairs at 2.43 Å, none of the Co2–Co3 pairs at 2.43 Å, none of the Co1–Co3 pairs at 2.44 Å and all of the Co2–Co4 pairs at 2.45 Å", "energy_meV_per_magnetic_atom": 27}, {"order": "Co opposed to Cr", "energy_meV_per_magnetic_atom": 64}]}, "structure": {"cell": {"a": 4.854, "c": 23.905}, "sites": [["Zr", "3a", 0, 0, 0], ["Zr", "3a", 0, 0, 0.1291], ["Zr", "3a", 0, 0, 0.5128], ["Cr", "3a", 0, 0, 0.6325], ["Co", "3a", 0, 0, 0.3176], ["Co", "3a", 0, 0, 0.8174], ["Co", "9b", 0.1669, 0.8331, 0.4009], ["Co", "9b", 0.1666, 0.8334, 0.9012]], "relaxed_in": "r²SCAN", "starting_structure": "a calculated one from the Alexandria database"}, "ground_state": {"method": "r²SCAN", "program": "dft", "energy_above_hull_meV_per_atom": 38}, "notes_on_the_results": {"notes": ["By their coarse meshes of k-points, the list's energies can be several meV off.", "The polarisation is averaged over about 0.1 eV, and is negative since it favours the minority spin.", "The opposed moments on Zr are too small to count in the order's name, and over 0.5 μB they would make it ferrimagnetic.", "This is the lowest state found from 34 collinear starts. The list's distances and energies, per Cr or Co atom, are from rougher runs with fewer k-points, on the structure relaxed from parallel spins. With the two compared states relaxed and with the full k-points, the best other state lies 16.9 meV per Cr or Co atom higher. The list leaves out further states, from +40 up."]}}